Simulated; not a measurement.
{"formula": "La2Ni4AgGe3", "space_group": "P-4m2", "property": "relaxed structure and formation energy", "method": {"name": "r²SCAN", "program": "dft", "known_error": "On alloys and other crystals with few anions or none in our tests, it missed measured formation enthalpies by 0.05 eV per atom and volumes by 1.5% on average. Its competing phases and elements may have used any of our builds. Put on one zero, their energies agreed within 0.13 meV per atom in nine of ten, but about one magnetic run in fifty ended in another state."}, "notes": ["A learned potential took the relaxation's first steps, and DFT finished it. No distortion of lower symmetry was looked for, except any that an order of spins or orbitals brings, so the crystal may be unstable against one.", "The hull is built from a list of measured and predicted phases of these elements, in the same method. Most of those were relaxed by a learned potential and then loosely by DFT, which in a few left the potential's cell as it was.", "In our tests the cohesive energies of 22 transition metals missed by 0.4 eV per atom on average, and a compound carries its elements' errors in proportion.", "The states at the Fermi level are averaged over about 0.1 eV.", "A label such as Ni1 counts that element's sites, in the structure's order.", "The formation energy is relative to double hcp La, ferromagnetic fcc Ni, fcc Ag and diamond Ge.", "Our list of phases has no other structure of this formula, so none was compared."], "values": {"formation_energy_eV_per_atom": -0.552, "energy_above_hull_meV_per_atom": 39, "cohesive_energy_eV_per_atom": 4.65, "band_gap_eV": 0.0, "states_at_fermi_level_per_eV_per_atom": 0.68, "unenhanced_sommerfeld_coefficient_mJ_per_K2_per_mol_of_atoms": 1.6, "density_g_per_cm3": 7.98, "volume_Å3_per_atom": 17.45, "magnetic_order": "none", "dimensions_of_bonding": 3, "is_polar": false, "nearest_neighbours_Å": {"Ni–Ge": 2.36, "Ni–Ag": 2.5, "La–Ni": 3.19}, "neighbours": {"La": "8 Ni (4 at 3.19 and 4 at 3.21 Å), 6 Ge (4 at 3.24 and 2 at 3.25 Å) and 2 Ag at 3.25 Å [1 more Ge at 3.54 Å]", "Ni1 and Ni2": "4 Ge at 2.42 Å, 4 Ni at 3.00 Å and 4 La at 3.19 Å", "Ni3": "3 Ge (1 at 2.36 and 2 at 2.50 Å), 2 Ag at 2.50 Å and 4 La at 3.21 Å", "Ag": "4 Ni at 2.50 Å, 4 Ge at 3.00 Å and 4 La at 3.25 Å [distorted cuboctahedron]", "Ge1": "4 Ni at 2.50 Å, 4 Ag at 3.00 Å and 4 La at 3.25 Å [distorted cuboctahedron]", "Ge2": "5 Ni (1 at 2.36 and 4 at 2.42 Å) and 4 La at 3.24 Å [1 more La at 3.54 Å]"}, "shortest_distances_of_other_pairs_Å": {"Ge–Ge": 3.79}, "lowest_mixture_of_other_formulas": [{"formula": "LaNi2Ge2", "space_group": "I4/mmm", "share_of_atoms": 0.608, "formation_energy_eV_per_atom": -0.701, "structure_is_from": "the Materials Project"}, {"formula": "LaNi4Ge", "space_group": "Cmmm", "share_of_atoms": 0.2, "formation_energy_eV_per_atom": -0.419, "structure_is_by_analogy": true}, {"formula": "La14Ag51", "space_group": "P-6", "share_of_atoms": 0.128, "formation_energy_eV_per_atom": -0.253, "structure_is_from": "the Materials Project"}, {"formula": "La3Ni4Ge4", "space_group": "Immm", "share_of_atoms": 0.065, "formation_energy_eV_per_atom": -0.739, "structure_is_by_analogy": true}], "energy_above_that_mixture_meV_per_atom": 39}, "structure": {"cell": {"a": 4.242, "c": 9.697}, "sites": [["La", "2g", 0, 0.5, 0.2456], ["Ni", "1a", 0, 0, 0], ["Ni", "1b", 0.5, 0.5, 0], ["Ni", "2g", 0, 0.5, 0.6373], ["Ag", "1c", 0.5, 0.5, 0.5], ["Ge", "1d", 0, 0, 0.5], ["Ge", "2g", 0, 0.5, 0.8803]], "relaxed_in": "r²SCAN", "before_relaxation": {"source": "a calculated one from the Alexandria database", "space_group": "P-4m2", "cell": {"a": 4.248, "c": 9.871}, "sites": [["La", "2g", 0, 0.5, 0.2459], ["Ni", "1a", 0, 0, 0], ["Ni", "1b", 0.5, 0.5, 0], ["Ni", "2g", 0, 0.5, 0.6408], ["Ag", "1c", 0.5, 0.5, 0.5], ["Ge", "1d", 0, 0, 0.5], ["Ge", "2g", 0, 0.5, 0.8806]]}}, "notes_on_the_results": {"notes": ["No lower state came from starting with parallel or opposed spins. The first, coarse run had moments, which died in the relaxation."]}, "run_times": {"relaxation_and_ground_state": ["The learned potential PET-OMat, first guess at the structure, which DFT may not use (10 atoms): 15 s on 4 vCPUs (Intel Xeon).", "r²SCAN single point, 10 runs: from 14 s (10 atoms, 196 k-points, light settings) to 58 s (20 atoms, 98 k-points, spin-polarised, light settings) on 4 vCPUs (AMD EPYC), summing to 4.4 min.", "r²SCAN single point, 2 runs (20 atoms, spin-polarised, light settings): 33 s (108 k-points) and 51 s (128 k-points) on 16 vCPUs (AMD EPYC).", "r²SCAN relaxation, 3 runs (10 atoms, 4 steps): from 16 s (486 k-points) to 23 s (256 k-points, spin-polarised) on 16 vCPUs (AMD EPYC), summing to 61 s.", "r²SCAN single point with band energies (10 atoms, 256 k-points, bands at 144 k-points): 15 s on 16 vCPUs (AMD EPYC).", "Together these used 61 vCPU-minutes."]}}